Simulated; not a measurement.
{"formula": "Yb6Cu16Al7", "space_group": "Fm-3m", "property": "Bader charges", "method": {"name": "r²SCAN, with Bader's analysis of the density", "program": "our DFT code", "known_error": "In our tests on over 100 crystals, our DFT code's and VASP's mean charges of an element differed by 0.01 e in the median, and by about 0.3 e at most, in perchlorates, where our DFT code's match a calculation with all the electrons."}, "notes": ["Sites are numbered by element in the order of the structure's list, and are given only where an element's atoms differ by 0.05 e or more.", "A Bader charge is not an oxidation state: in a salt it's usually smaller, and in an alloy it also counts how the atoms share the space.", "Our own script averages the atoms' charges, and gives any maximum of the density on a bond between two like atoms of a non-metal or metalloid to those atoms.", "The values leave out spin–orbit coupling.", "The remaining notes are on the crystal's structure and ground state.", "r²SCAN binds trivalent Yb too weakly, by about 0.6 eV for each Yb atom beyond its usual error, and divalent YbCl₂ by 0.4, in our tests against measurement. It also puts Yb's filled 4f levels too high, which narrows the gap of a compound of divalent Yb or closes it."], "caution": "Some of these results are doubtful; see the notes after them.", "values": {"mean_charges_e": null}, "structure": {"cell": {"a": 12.22}, "sites": [["Yb", "24e", 0.2875, 0, 0], ["Cu", "32f", 0.1226, 0.1226, 0.1226], ["Cu", "32f", 0.3262, 0.3262, 0.3262], ["Al", "4a", 0, 0, 0], ["Al", "24d", 0, 0.25, 0.25]], "relaxed_in": "r²SCAN", "starting_structure": "a calculated one from the Materials Project"}, "ground_state": {"method": "r²SCAN", "program": "our DFT code", "energy_above_hull_meV_per_atom": 0, "magnetic_order": "ferrimagnetic", "kind_of_order_is_decided_in_this_method": false}, "notes_on_the_results": {"notes": ["A run for this analysis departs from the ground state's: a moment differs by 0.63 μB. So one of the two isn't converged, or they are in different states. For that reason its figures, which follow, don't count as the crystal's values.", "Bader charges, in e, as each element's mean: Yb +1.29, Cu −0.95 and Al +1.07.", "The density has maxima away from the nuclei, whose 0.02 electrons per formula unit belong to no atom.", "Where an element's atoms differ, their charges by site are: Cu1 −0.76, Cu2 −1.13, Al1 +1.18 and Al2 +1.05.", "The atoms' regions have mean volumes, in Å³, of: Yb 17.1, Cu 17.5 and Al 10.6.", "The remaining notes are on the crystal's structure and ground state.", "The magnetic order is undecided, since the lowest states are too close to rank with confidence. DFT often gives a metal weak moments that the real one lacks, so this one's may not be real.", "Spin–orbit coupling takes the ground state's density of states at the Fermi level from 1.00 to 1.51 per eV per atom. So large a change may come from a sharp peak, and is then unreliable.", "Spin–orbit coupling takes the ground state's largest spin moment from 0.30 to 0.15 μB."]}, "run_times": {"this_property": ["Our DFT code, r²SCAN single point with Bader charges, with its SCF unconverged (29 atoms, 6×6×6 k-mesh, spin-polarised): 6.3 min on 16 vCPUs (AMD EPYC).", "Our DFT code, r²SCAN single point with Bader charges (29 atoms, 6×6×6 k-mesh, spin-polarised): 22 min on 32 vCPUs (Intel Xeon).", "Together these used 13 vCPU-hours."]}}